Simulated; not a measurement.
{"subject": "Diffusion of one Hf adatom on bare NiAl(110)", "series": ["Adatoms on bare NiAl(110), in which the adatom changes", "Hf adatoms on bare faces of compounds and semiconductors, in which the substrate changes"], "substrate": "The cell has Al₃₂Ni₃₂ and one adatom, in 11.43 × 9.90 Å at 125°, and is 21.6 Å high. The slab was cut from the bulk crystal, with 4 atomic layers. The lowest 2 are held at the bulk's places. Its lattice constants are r²SCAN+rVV10's. The clean slab was relaxed in each semilocal method, also from one random shake, which found nothing lower by over 0.02 eV.", "method": {"r²SCAN+rVV10": "Plane-wave PAW in the DFT code, with a cutoff of 510 eV (the middle of a smooth one), 3 × 3 k-points centred on Γ, Gaussian smearing of 0.15 eV extrapolated to zero, and a dipole correction. Spin is collinear, with a free moment. Each site and saddle is converged to 0.03 eV/Å on DFT's own forces, and each saddle's DFT curvature along its path is negative or nearly zero, unless a doubt says otherwise. Forces had an SCF tolerance of 1e-6 eV an atom, which is looser than the default. Each energy had the default, and the program's search for lower electronic states.", "rev-vdW-DF2": "Converged in the same way in the same cell, with a cutoff of 420 eV. Its points began at r²SCAN+rVV10's, and it had no search of its own for other sites or paths.", "RPBE": "Converged in the same way in the same cell, with a cutoff of 420 eV. Its points began at r²SCAN+rVV10's, and it had no search of its own for other sites or paths.", "search": "The learned potential PET-OMat-S v1.0.0 and then PET-OMAD-S v1.0.0, corrected to this case's 17 r²SCAN+rVV10 points, proposed the structures. From 5 unlike places it found 2 sites and traced 2 paths between sites. Exchange with the surface's atoms isn't covered. Every energy here is DFT's, but which sites a saddle joins, and the stability of each point in other directions, rest on that corrected potential.", "left_out": "The energies have no zero-point or thermal part, and no spin–orbit coupling. The cell is neutral, and the surface has no defects but those named."}, "known_errors": ["Against 87 measured barriers on flat faces, mostly of metals, r²SCAN+rVV10's median error is 26% (0.08 eV), more often too high than too low, which misses our mark of 20%. Between cases that share an adatom or a substrate and differ by over 0.1 eV, it has the right order in 169 of 186 pairs, with a mean error of 47% of the mean difference. The measurements have errors too, and those of different laboratories sometimes differ severalfold. Only 9 of them aren't on metals (Ge(001), Si(001), TiO2(110), graphene), and there the median error is 31% (0.09 eV), or 26% in PBEsol.", "Against 26 measured adsorption energies of metal atoms, nearly all on metals, r²SCAN+rVV10's median error is 26% (0.53 eV; always guessing the measured median gives 15%), and it binds too strongly in 21. That misses our mark of 10%.", "A harder search from other starts, begun on another potential, was made for 19 random cases of this sort (4 slower ones, on the less symmetric faces above all, had not ended, and may do worse). It changed 1 of 18 barriers by over 0.03 eV (+0.12 eV), and 3 more had a value in only one of the searches. Rearranged structures are only met by chance, and it met one over 0.1 eV below the usual search's lowest in 4 of those cases. In one its lowest site was 0.1 eV (3%) lower.", "Thicker or wider slabs of this sort weren't tried with an adatom."], "meanings": "An adsorption energy is from the clean slab and the free atom, and is negative where the atom binds. A barrier for hopping is the highest saddle on the lowest route that was found from the adatom's lowest site to a copy of it, less that site's energy. A structure counts as rearranged, and not as a site, if an atom of the slab has left its place, or if the adatom lies over 2 Å below where it would touch the slab from above (by covalent radii).", "energies_eV": {"barrier for hopping, in the easiest direction": {"r²SCAN+rVV10": 0.627, "rev-vdW-DF2": 0.652, "RPBE": 0.574}, "barrier for hopping, in any other direction": {"r²SCAN+rVV10": 0.91, "rev-vdW-DF2": 0.841, "RPBE": 0.764}, "adsorption energy": {"r²SCAN+rVV10": -5.105, "rev-vdW-DF2": -4.965, "RPBE": -4.314}}, "agreement_between_methods": ["The barrier for hopping spans 0.078 eV among these 3 methods, or 13% of their mean size.", "The adsorption energy spans 0.791 eV among these 3 methods, or 16% of their mean size.", "They agree on the sign of each energy that more than one of them gives."], "rates_per_second": {"about": "At 25, 100, 250 and 400 °C, for crossing one copy of that saddle from the site that its barrier counts from, by transition-state theory with no tunnelling or recrossing. Every method takes r²SCAN+rVV10's prefactors, which treat the adatom alone, on a held slab, as a quantum harmonic oscillator. The prefactors haven't been checked against measurements, and an error of 0.1 eV in a barrier changes a rate 49-fold at 25 °C and 5.6-fold at 400 °C.", "hopping, in the easiest direction": {"prefactor": "4.2e12, 4.2e12, 4.2e12, 4.2e12 (from vibrations of 2.3, 2.5 and 4.2 THz at the site, and 1.2 and 4.6 THz across the saddle)", "r²SCAN+rVV10": "1.1e2, 1.4e4, 3.8e6, 8.5e7", "rev-vdW-DF2": "4.0e1, 6.6e3, 2.2e6, 5.5e7", "RPBE": "8.4e2, 7.4e4, 1.2e7, 2.1e8", "fastest_over_slowest": "21, 11, 5.6, 3.8"}, "hopping, in any other direction": {"prefactor": "2.4e12, 2.4e12, 2.4e12, 2.4e12 (from vibrations of 2.3, 2.5 and 4.2 THz at the site, and 2.4 and 4.2 THz across the saddle)", "r²SCAN+rVV10": "9.8e-4, 1.2e0, 4.0e3, 3.6e5", "rev-vdW-DF2": "1.4e-2, 1.0e1, 1.9e4, 1.2e6", "RPBE": "2.9e-1, 1.1e2, 1.0e5, 4.5e6", "fastest_over_slowest": "2.9e2, 94, 25, 12"}}, "routes_in_r²SCAN+rVV10": {"barrier for hopping, in the easiest direction": "The route runs along [001]. On the corrected potential the route has 1 move, of 2.9 Å, and advances by (2.9, 0.0) Å.", "barrier for hopping, in any other direction": "The route runs across [001]. On the corrected potential the route has 2 moves, of 2.5 and 2.5 Å, and advances by (0.0, -4.0) Å."}, "sites_and_saddles_in_r²SCAN+rVV10": {"lowest site": {"nearest_neighbours_A": "1 Ni at 2.36, 1 Ni at 2.37, 2 Al at 2.77", "height_over_the_clean_slab's_outermost_atom_A": 1.71, "most_displaced_atom_of_the_slab": "Ni, by 0.17 Å", "adatom's_Bader_charge_e": 0.67, "adatom's_Hirshfeld_moment_muB": 0.24, "cell's_moment_muB": 0.29, "change_in_the_work_function_eV": -1.29, "atoms_around_the_adatom_A": "Hf 0.00 0.00 0.00; Ni -1.54 0.00 -1.79; Ni 1.55 0.00 -1.79; Al 0.00 2.13 -1.77; Al 0.00 -2.13 -1.77; Al 0.00 0.00 -3.75; Al -2.85 2.03 -1.69; Al -2.85 -2.03 -1.69; Al 2.86 2.03 -1.69; Al 2.86 -2.03 -1.69"}, "saddle of the hop in the easiest direction": {"energy_over_the_lowest_site_eV": 0.627, "nearest_neighbours_A": "1 Ni at 2.20", "height_over_the_clean_slab's_outermost_atom_A": 1.72, "most_displaced_atom_of_the_slab": "Ni, by 0.29 Å", "adatom's_Bader_charge_e": 0.85, "adatom's_Hirshfeld_moment_muB": 0.69, "cell's_moment_muB": 1.29, "change_in_the_work_function_eV": -1.13, "adatom's_rough_share_of_the_motion_along_the_path": 0.84, "atoms_around_the_adatom_A": "Hf 0.00 0.00 0.00; Ni 0.00 0.01 -2.20; Al -1.42 -2.07 -1.67; Al 1.42 -2.07 -1.66; Al -1.42 2.08 -1.67; Al 1.42 2.08 -1.66; Ni -2.72 0.01 -1.82; Ni 2.73 0.01 -1.82; Al -1.52 0.01 -3.90; Al 1.53 0.01 -3.90"}, "saddle of the hop in another direction": {"energy_over_the_lowest_site_eV": 0.91, "nearest_neighbours_A": "1 Ni at 2.44, 2 Al at 2.62, 1 Ni at 2.82", "height_over_the_clean_slab's_outermost_atom_A": 1.82, "most_displaced_atom_of_the_slab": "Ni, by 0.30 Å", "adatom's_Bader_charge_e": 0.37, "adatom's_Hirshfeld_moment_muB": 0.64, "cell's_moment_muB": 0.93, "change_in_the_work_function_eV": -1.16, "adatom's_rough_share_of_the_motion_along_the_path": 0.65, "atoms_around_the_adatom_A": "Hf 0.00 0.00 0.00; Ni 0.00 1.59 -1.85; Al 1.64 -0.38 -2.00; Al -1.64 -0.38 -2.00; Ni 0.00 -2.18 -1.79; Ni 2.91 1.70 -1.98; Ni -2.92 1.70 -1.98; Ni 0.00 -0.34 -3.92"}, "other site 1": {"energy_over_the_lowest_site_eV": 0.892, "nearest_neighbours_A": "2 Ni at 2.55, 2 Al at 2.62", "height_over_the_clean_slab's_outermost_atom_A": 1.82, "most_displaced_atom_of_the_slab": "Al, by 0.31 Å", "adatom's_Bader_charge_e": 0.48, "adatom's_Hirshfeld_moment_muB": 0.4, "cell's_moment_muB": 0.41, "change_in_the_work_function_eV": -1.2, "atoms_around_the_adatom_A": "Hf 0.00 0.00 0.00; Ni 0.00 1.83 -1.77; Ni 0.00 -1.84 -1.77; Al 1.67 0.00 -2.01; Al -1.68 0.00 -2.01; Ni 0.00 0.00 -3.92; Ni 2.94 2.06 -2.00; Ni 2.94 -2.07 -2.00; Ni -2.95 2.06 -2.00; Ni -2.95 -2.07 -2.00"}}, "clean_surface": {"work_function_eV": {"r²SCAN+rVV10": 4.87, "rev-vdW-DF2": 4.87, "RPBE": 4.61}, "top_layer's_d_band_centre_from_the_Fermi_level_eV": {"r²SCAN+rVV10": {"Ni": -1.64}}}, "free_atom": {"moment_muB": {"r²SCAN+rVV10": 2.0, "rev-vdW-DF2": 2.0, "RPBE": 2.0}}, "run_times": ["r²SCAN+rVV10 relaxation of a clean slab (64 atoms): 407 s on 16 vCPUs (AMD EPYC).", "search for sites and paths on the learned potential PET-OMat-S v1.0.0 (65 atoms): 49 s on 8 vCPUs (Intel Xeon).", "r²SCAN+rVV10 single points that steer the search in the DFT code, 4 runs (65 atoms): 13 to 21 s each on one H100.", "search for sites and paths on the learned potential PET-OMAD-S v1.0.0, corrected to the DFT points so far, 4 runs (65 atoms): 69 to 102 s each on 8 vCPUs (AMD EPYC, Intel Xeon).", "r²SCAN+rVV10 points that settle a minimum, and its search for lower states, in the DFT code, 2 runs (65 atoms): 42 to 44 s each on one H100.", "r²SCAN+rVV10 points that settle a saddle, and its search for lower states, in the DFT code, 2 runs (65 atoms): 41 to 74 s each on one H100.", "r²SCAN+rVV10 single point of a clean slab, with the search for lower states, in the DFT code (64 atoms): 502 s on 16 vCPUs (AMD EPYC).", "r²SCAN+rVV10 states of a free atom in the DFT code (1 atoms): 101 s on 8 vCPUs (AMD EPYC).", "r²SCAN+rVV10 single points for the adatom's vibrations in the DFT code, 3 runs (65 atoms): 33 to 56 s each on one H100.", "rev-vdW-DF2 relaxation of a clean slab, 2 runs (64 atoms): 36 to 160 s each on 16 vCPUs (AMD EPYC).", "rev-vdW-DF2 single point of a clean slab, with the search for lower states, in the DFT code (64 atoms): 246 s on 16 vCPUs (Intel Xeon).", "rev-vdW-DF2 states of a free atom in the DFT code (1 atoms): 70 s on 8 vCPUs (Intel Xeon).", "rev-vdW-DF2 points that settle a minimum, and its search for lower states, in the DFT code (65 atoms): 29 s on one H100.", "rev-vdW-DF2 points that settle a saddle, and its search for lower states, in the DFT code, 2 runs (65 atoms): 41 to 46 s each on one H100.", "RPBE relaxation of a clean slab, 2 runs (64 atoms): 27 to 177 s each on 16 vCPUs (AMD EPYC).", "RPBE single point of a clean slab, with the search for lower states, in the DFT code (64 atoms): 148 s on 16 vCPUs (AMD EPYC).", "RPBE states of a free atom in the DFT code (1 atoms): 27 s on 8 vCPUs (AMD EPYC).", "RPBE points that settle a minimum, and its search for lower states, in the DFT code (65 atoms): 31 s on one H100.", "RPBE points that settle a saddle, and its search for lower states, in the DFT code, 2 runs (65 atoms): 57 to 73 s each on one H100."]}